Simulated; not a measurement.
{"formula": "K2NaTlO3", "space_group": "P2_1/c", "property": "Bader charges", "method": {"name": "r²SCAN, with Bader's analysis of the density", "program": "our DFT code", "known_error": "In our tests on over 100 crystals, our DFT code's and VASP's mean charges of an element differed by 0.01 e in the median, and by about 0.3 e at most, in perchlorates, where our DFT code's match a calculation with all the electrons."}, "notes": ["A Bader charge is not an oxidation state: in a salt it's usually smaller, and in an alloy it also counts how the atoms share the space.", "Our own script averages the atoms' charges, and gives any maximum of the density on a bond between two like atoms of a non-metal or metalloid to those atoms.", "The values leave out spin–orbit coupling.", "The remaining notes are on the crystal's structure and ground state.", "The gap in r²SCAN is typically 20 to 30% too narrow, by our tests."], "structure": {"cell": {"a": 6.304, "b": 6.947, "c": 12.024, "beta": 96.18}, "sites": [["K", "4e", 0.0709, 0.1423, 0.1395], ["K", "4e", 0.4252, 0.6647, 0.8589], ["Na", "4e", 0.3602, 0.1236, 0.9126], ["Tl", "4e", 0.1443, 0.6296, 0.0928], ["O", "4e", 0.2022, 0.1016, 0.4648], ["O", "4e", 0.2415, 0.0063, 0.7454], ["O", "4e", 0.2778, 0.6191, 0.5312]], "relaxed_in": "r²SCAN", "starting_structure": "a calculated one from the Materials Project"}, "values": {"mean_charges_e": {"K": 0.82, "Na": 0.86, "Tl": 1.28, "O": -1.26}, "mean_basin_volumes_Å3": {"K": 20.9, "Na": 8.9, "Tl": 21.7, "O": 19.4}}, "ground_state": {"method": "r²SCAN", "program": "our DFT code", "energy_above_hull_meV_per_atom": 1, "magnetic_order": "none"}, "run_times": {"this_property": ["Our DFT code, r²SCAN single point with Bader charges (28 atoms, 80 k-points): 24 s on 16 vCPUs (AMD EPYC)."]}}